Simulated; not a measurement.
{"formula": "C12H12O2S", "space_group": "P1", "property": "relaxed structure and formation energy", "method": {"name": "r²SCAN+rVV10", "program": "dft", "known_error": "On molecular and organic crystals with hydrogen in our tests, none with a Hubbard U, it put 14 formation energies 0.1 eV per atom below their measured enthalpies, and made volumes 5% too small, on average. Its competing phases and elements may have used any of our builds. Put on one zero, their energies agreed within 0.13 meV per atom in nine of ten, but about one magnetic run in fifty ended in another state."}, "notes": ["The hull is built from a list of measured and predicted phases of these elements, in the same method. Most of those were relaxed by a learned potential and then loosely by DFT, which in a few left the potential's cell as it was.", "The formation energy leaves out zero-point energy, which matters with so much hydrogen.", "The cohesive energy is relative to free atoms, and not to free molecules.", "An organic compound can lie far above the hull and still keep, since its bonds change only over high barriers.", "The groups are judged by their atoms' distances, and leave out bonds to metals.", "A label such as C1 counts that element's sites, in the structure's order.", "The formation energy is relative to graphite, H₂ molecules, O₂ molecules and orthorhombic S₈.", "Our list of phases has no other structure of this formula, so none was compared.", "In a crystal of molecules, the gap in r²SCAN+rVV10 was typically 35 to 45% narrower than by G₀W₀ in our tests."], "values": {"formation_energy_eV_per_atom": -0.115, "energy_above_hull_meV_per_atom": 217, "cohesive_energy_eV_per_atom": 4.9, "band_gap_eV": 2.38, "gap_is_direct": false, "least_direct_gap_eV": 2.45, "density_g_per_cm3": 1.41, "volume_Å3_per_atom": 9.64, "magnetic_order": "none", "covalent_groups_of_non_metals_per_formula_unit": {"C12H12O2S": 1}, "dimensions_of_bonding": 0, "is_polar": true, "nearest_neighbours_Å": {"C–H": 1.08, "C–O": 1.22, "C–C": 1.34, "C–S": 1.82}, "neighbours": {"C1, C7, C10, C12, C13, C14, C17, C19, C20 and C23": "1 H at 1.08 to 1.09 Å and 2 C at 1.34 to 1.48 Å (C–C–C 117 to 121°)", "C2, C6, C15 and C21": "3 C at 1.34 to 1.51 Å", "C3 and C18": "1 H at 1.09 Å, 2 C at 1.50 to 1.51 Å (C–C–C 113 to 116°) and 1 S at 1.85 Å", "C4 and C11": "3 H at 1.09 to 1.10 Å and 1 O at 1.43 Å", "C5 and C22": "1 H at 1.11 Å, 1 O at 1.22 Å and 1 C at 1.46 Å (O–C–C 123 to 125°)", "C8 and C16": "2 H at 1.09 to 1.10 Å (106 to 107° apart), 1 C at 1.48 Å and 1 S at 1.82 Å (C–C–S 106°)", "C9 and C24": "1 O at 1.36 Å and 2 C at 1.39 to 1.41 Å", "H1, H2, H3, H4, H5, H6, H7, H8, H9, H10, H11, H12, H13, H14, H15, H16, H17, H18, H19, H20, H21, H22, H23 and H24": "1 C at 1.08 to 1.11 Å", "O1 and O4": "1 C at 1.22 Å", "O2 and O3": "2 C at 1.36 to 1.43 Å (117 to 118° apart)", "S1 and S2": "2 C at 1.82 to 1.85 Å (94° apart)"}, "lowest_mixture_of_other_formulas": [{"formula": "CH4", "space_group": "I-43m", "share_of_atoms": 0.37, "formation_energy_eV_per_atom": -0.258, "structure_is_from": "the Materials Project"}, {"formula": "C", "share_of_atoms": 0.37}, {"formula": "H2O", "space_group": "R-3", "share_of_atoms": 0.222, "formation_energy_eV_per_atom": -1.067, "structure_is_from": "the Materials Project"}, {"formula": "S", "share_of_atoms": 0.037}], "energy_above_that_mixture_meV_per_atom": 217}, "structure": {"cell": {"a": 6.606, "b": 7.432, "c": 11.516, "alpha": 73.72, "beta": 79.9, "gamma": 74.74}, "sites": [["C", "1a", 0, 0, 0], ["C", "1a", -0.0188, 0.7183, 0.5223], ["C", "1a", 0.0613, 0.836, 0.4022], ["C", "1a", 0.1232, 0.6146, -0.0114], ["C", "1a", 0.1186, 0.6167, 0.6176], ["C", "1a", 0.2175, 0.7159, 0.326], ["C", "1a", 0.2346, 0.5192, 0.3479], ["C", "1a", 0.3325, 0.033, 0.7088], ["C", "1a", 0.3506, 0.8033, 0.2298], ["C", "1a", 0.3874, 0.4076, 0.2817], ["C", "1a", 0.4351, 0.0916, 0.1022], ["C", "1a", 0.4548, 0.1533, 0.6127], ["C", "1a", 0.5064, 0.6922, 0.1639], ["C", "1a", 0.5254, 0.494, 0.1915], ["C", "1a", 0.6591, 0.1288, 0.6249], ["C", "1a", 0.652, 0.8203, 0.4352], ["C", "1a", 0.7423, 0.2581, 0.8296], ["C", "1a", 0.7409, 0.9851, 0.7364], ["C", "1a", 0.7777, 0.709, 0.5371], ["C", "1a", 0.8105, 0.324, 0.9148], ["C", "1a", 0.8044, 0.0655, 0.8269], ["C", "1a", 0.7984, 0.2296, 0.5321], ["C", "1a", 0.9389, 0.1944, 0.9993], ["C", "1a", 0.9335, 0.9363, 0.9138], ["H", "1a", 0.0458, 0.5927, 0.0822], ["H", "1a", 0.0416, 0.5315, 0.7007], ["H", "1a", 0.0958, 0.9004, 0.0682], ["H", "1a", 0.1318, 0.9453, 0.4156], ["H", "1a", 0.1597, 0.4818, 0.9592], ["H", "1a", 0.1277, 0.4503, 0.4185], ["H", "1a", 0.2684, 0.6613, 0.9844], ["H", "1a", 0.2124, 0.121, 0.7612], ["H", "1a", 0.2491, 0.9577, 0.6707], ["H", "1a", 0.3769, 0.2447, 0.0954], ["H", "1a", 0.3984, 0.2541, 0.3017], ["H", "1a", 0.3796, 0.2549, 0.5362], ["H", "1a", 0.4112, 0.0567, 0.0202], ["H", "1a", 0.5054, 0.9121, 0.466], ["H", "1a", 0.6029, 0.0509, 0.1139], ["H", "1a", 0.6109, 0.7589, 0.0909], ["H", "1a", 0.6473, 0.4078, 0.1408], ["H", "1a", 0.6058, 0.7242, 0.3929], ["H", "1a", 0.6386, 0.3579, 0.7646], ["H", "1a", 0.7036, 0.6262, 0.6189], ["H", "1a", 0.7211, 0.3354, 0.4549], ["H", "1a", 0.7619, 0.4753, 0.9147], ["H", "1a", 0.8761, 0.8776, 0.7105], ["H", "1a", 0.9898, 0.2413, 0.0682], ["O", "1a", 0.3032, 0.6229, 0.6109], ["O", "1a", 0.3157, 0.9979, 0.2069], ["O", "1a", 0.9856, 0.7502, 0.9059], ["O", "1a", 0.988, 0.2011, 0.5371], ["S", "1a", 0.5253, 0.8585, 0.8038], ["S", "1a", 0.8185, 0.968, 0.3289]], "relaxed_in": "r²SCAN+rVV10", "before_relaxation": {"source": "a measured one from the Crystallography Open Database", "space_group": "P1", "cell": {"a": 6.828, "b": 7.762, "c": 11.875, "alpha": 71.73, "beta": 79.05, "gamma": 73.49}, "sites": [["C", "1a", 0, 0, 0], ["C", "1a", 0.0001, 0.7068, 0.5254], ["C", "1a", 0.0777, 0.817, 0.406], ["C", "1a", 0.126, 0.6204, 0.0022], ["C", "1a", 0.1346, 0.6101, 0.6205], ["C", "1a", 0.2331, 0.7018, 0.3331], ["C", "1a", 0.2526, 0.5119, 0.3554], ["C", "1a", 0.3591, 0.0242, 0.717], ["C", "1a", 0.3642, 0.7878, 0.239], ["C", "1a", 0.4006, 0.4073, 0.2901], ["C", "1a", 0.4439, 0.0733, 0.116], ["C", "1a", 0.4808, 0.139, 0.6223], ["C", "1a", 0.5128, 0.6825, 0.1738], ["C", "1a", 0.5319, 0.4926, 0.2016], ["C", "1a", 0.6763, 0.1158, 0.6352], ["C", "1a", 0.6819, 0.8015, 0.4402], ["C", "1a", 0.7488, 0.2434, 0.8306], ["C", "1a", 0.7542, 0.9774, 0.747], ["C", "1a", 0.804, 0.6986, 0.5414], ["C", "1a", 0.811, 0.3072, 0.9118], ["C", "1a", 0.814, 0.0564, 0.8322], ["C", "1a", 0.8155, 0.2129, 0.5435], ["C", "1a", 0.9358, 0.1876, 0.9937], ["C", "1a", 0.94, 0.935, 0.9198], ["H", "1a", 0.0581, 0.6107, 0.0817], ["H", "1a", 0.0794, 0.5391, 0.6917], ["H", "1a", 0.083, 0.9182, 0.0578], ["H", "1a", 0.1394, 0.909, 0.4174], ["H", "1a", 0.1615, 0.5003, 0.987], ["H", "1a", 0.1644, 0.4537, 0.4154], ["H", "1a", 0.2486, 0.6625, 0.9941], ["H", "1a", 0.2534, 0.1017, 0.7594], ["H", "1a", 0.2944, 0.9581, 0.6835], ["H", "1a", 0.395, 0.2056, 0.1053], ["H", "1a", 0.4113, 0.2799, 0.306], ["H", "1a", 0.4221, 0.2247, 0.5559], ["H", "1a", 0.4271, 0.0436, 0.0463], ["H", "1a", 0.5542, 0.8807, 0.4656], ["H", "1a", 0.5868, 0.0356, 0.1279], ["H", "1a", 0.599, 0.7396, 0.1118], ["H", "1a", 0.635, 0.4213, 0.1599], ["H", "1a", 0.6503, 0.7155, 0.4061], ["H", "1a", 0.663, 0.3266, 0.7747], ["H", "1a", 0.7467, 0.6311, 0.6133], ["H", "1a", 0.7594, 0.3026, 0.4776], ["H", "1a", 0.7665, 0.4329, 0.9099], ["H", "1a", 0.8737, 0.8846, 0.7245], ["H", "1a", 0.9787, 0.2327, 0.0464], ["O", "1a", 0.3117, 0.6159, 0.6134], ["O", "1a", 0.3289, 0.9765, 0.218], ["O", "1a", 0.9916, 0.7514, 0.9184], ["O", "1a", 0.9977, 0.1847, 0.5477], ["S", "1a", 0.5433, 0.8611, 0.8159], ["S", "1a", 0.8431, 0.9413, 0.3326]]}}, "measured": ["Measured at 296 K: a = 6.828 Å, b = 7.762 Å, c = 11.875 Å, α = 71.73°, β = 79.05° and γ = 73.49° (Tang et al., Acta Crystallographica E, 2010; COD 2225094). The relaxed volume is 8.6% smaller. In the measured cell, the relaxed fractional coordinates put every atom but H within 0.20 Å of its measured place, and every H within 0.41 Å. A measured place of H is often rough, above all where it was found with X-rays, which hardly see H and put it too near the atom that it is bonded to."], "notes_on_the_results": {"notes": ["DFT reaches this structure both by itself and after a learned potential has taken the relaxation's first steps. No distortion of lower symmetry was looked for, except any that an order of spins or orbitals brings, so the crystal may be unstable against one.", "Its volume ends 9% smaller than in the measured structure from which it began. The calculation leaves out thermal and zero-point expansion.", "The strongest bonds, judged by their lengths, form separate C₁₂H₁₂O₂S groups, and the shortest contact between those is H–H at 2.27 Å. Between atoms other than H it is C–O at 3.06 Å.", "No moments survive from a start with parallel spins.", "The band gap is indirect, from the zone-boundary point k = (0, 0.5, 0) to the zone-boundary point k = (0, 0, 0.5). The least direct gap lies at a point near k = (−0.09, 0.11, 0.49). Here k is in the reciprocal axes of the conventional cell."]}, "run_times": {"relaxation_and_ground_state": ["The learned potential PET-MAD, first guess at the structure, which DFT may not use (54 atoms): 44 s on 4 vCPUs (Intel Xeon).", "r²SCAN+rVV10 single point, 2 runs (54 atoms, 18 k-points, spin-polarised): 18 to 24 s each on 16 vCPUs (Intel Xeon).", "r²SCAN+rVV10 relaxation, 3 runs (54 atoms): from 33 s (18 k-points, 12 steps) to 47 s (90 k-points, 2 steps) on 16 vCPUs (Intel Xeon), summing to 1.9 min.", "r²SCAN+rVV10 single point with band energies, 2 runs (54 atoms, 18 k-points): 18 s (bands at 59 k-points) and 45 s (bands at 105 k-points) on 16 vCPUs.", "Together these used 62 vCPU-minutes."]}}